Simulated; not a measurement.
{"formula": "Ba3Y2WO9", "space_group": "P-3m1", "property": "surface energy and band edges", "of": {"face": "(1 0 -1 1)", "terminations": ["BaO, with Y at 0.69 Å beneath it as cut", "Y, with 2 O at 0.16 Å beneath it as cut"]}, "method": {"name": "r²SCAN on a slab, with HSE06 for the band edges that are marked so", "program": "dft", "known_error": "In our tests on ten faces, ionisation energies were on average 0.4 eV off in HSE06 and 0.8 in r²SCAN, and up to 1.1 and 1.7 too low (MgO), and seven faces' affinities 0.3 and 0.4 eV off on average, and up to 0.9 and 1.2; the surface energy is untested."}, "notes": ["The band edges are the crystal's own, and leave out the face's states in the gap, which either side may hold.", "The cut breaks 22.0 Ba–O (2.90 to 3.13 Å) and 9.2 Y–O (2.15 to 2.32 Å) bonds per nm², for the two new faces together.", "The slab's two sides differ, so its energy and stress are their means, and any pair of numbers is in the order of the terminations.", "The slab is bare and stoichiometric. A learned potential (PET-OMat) chose its cut and starting positions, from which r²SCAN relaxed it, with its middle held. A reconstruction may have been missed.", "The values leave out spin–orbit coupling.", "The remaining notes are on the crystal's structure and ground state.", "The gap in r²SCAN is typically 20 to 30% too narrow, by our tests."], "caution": "Some of these results are doubtful; see the notes after them.", "structure": {"cell": {"a": 6.041, "c": 7.373}, "sites": [["Ba", "1a", 0, 0, 0], ["Ba", "2d", "1/3", "2/3", 0.3137], ["Y", "2d", "1/3", "2/3", 0.8285], ["W", "1b", 0, 0, 0.5], ["O", "3e", 0.5, 0, 0], ["O", "6i", 0.1511, 0.8489, 0.6496]], "relaxed_in": "r²SCAN", "starting_structure": "a guess, made by putting other elements into another crystal's structure, and relaxing or resizing it with learned potentials", "slab": {"atoms": 75, "thickness_A": 21.3, "surface_cell": {"a": 6.04, "b": 9.53, "gamma": 71.5}}}, "values": {"mean_surface_energy_J_per_m2": 1.14, "ionisation_energy_eV": [5.04, 3.86], "electron_affinity_eV": [2.1, 0.92], "ionisation_energy_hse06_eV": [5.71, 4.47], "electron_affinity_hse06_eV": [1.83, 0.59], "empty_surface_states_below_conduction_bottom_eV": 0.42, "mean_tensile_surface_stress_averaged_over_directions_N_per_m": 0.7, "outer_atoms_move_out_from_slab_middle_A": [{"O": 0.66, "Ba": 0.13}, {"Y": -0.22}]}, "ground_state": {"method": "r²SCAN", "program": "dft", "energy_above_hull_meV_per_atom": 0, "magnetic_order": "none"}, "notes_on_the_results": {"notes": ["Relaxing moves O atoms by up to 1.5 Å, so the values are of a face that has rearranged, and may no longer end as it was cut.", "The lowest of the face's empty states lies only 1.34 eV under the lower of the two vacuum levels. If it's on that side, it may reach well outside the face."]}, "run_times": {"this_property": ["The learned potential PET-OMat, first guess at the structure, which DFT may not use (15 atoms): 7 s on 4 vCPUs (AMD EPYC).", "The learned potential PET-OMat, screening and relaxations of candidate slabs, 4 runs (at most 128 atoms): from 2.2 min (1 face) to 8.6 min (12 faces) on 16 vCPUs (AMD EPYC), summing to 18 min.", "r²SCAN single point, 8 runs (cell with vacuum): from 15 s (45 atoms, 4 k-points) to 1.8 min (75 atoms, 16 k-points) on 16 vCPUs (Intel Xeon), summing to 7.6 min.", "r²SCAN single point, 7 runs: from 19 s (15 atoms, 60 k-points) to 75 s (45 atoms, 4 k-points, cell with vacuum) on 4 vCPUs (Intel Xeon), summing to 4.9 min.", "r²SCAN relaxation in a fixed cell, 6 runs (cell with vacuum): from 33 s (30 atoms, 9 k-points, 9 steps) to 2.9 min (75 atoms, 6 k-points, 9 steps) on 16 vCPUs (Intel Xeon), summing to 7.4 min.", "r²SCAN single point with band energies, 3 runs (cell with vacuum): from 32 s (45 atoms, 12 k-points, bands at 16 k-points) to 3.6 min (75 atoms, 12 k-points, bands at 17 k-points) on 16 vCPUs, summing to 7.4 min.", "r²SCAN single point with band energies (15 atoms, 36 k-points, bands at 1 k-point): 15 s on 4 vCPUs (Intel Xeon).", "HSE06 single point with band energies (15 atoms, 36 k-points, bands at 2 k-points): 22 s on 16 vCPUs (AMD EPYC).", "HSE06 single point, 3 runs (4 k-points, cell with vacuum): from 48 s (30 atoms) to 78 s (45 atoms) on 16 vCPUs (Intel Xeon), summing to 2.9 min.", "Together these used 12 vCPU-hours.", "These runs were for 3 cuts of its faces together."]}}